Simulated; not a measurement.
{"formula": "BaLa2GeN4", "space_group": "Cmcm", "property": "large polarons", "method": {"name": "r²SCAN, by Fröhlich's model and Feynman's solution of it, from the band masses, the Born charges and the vibrations at Γ", "program": "dft", "known_error": "In our tests on six simple semiconductors and halides, the electrons' coupling lay within 20% of the value that follows from measurements in five (listed by Devreese, arXiv:cond-mat/0004497) and was half of it in CuCl (whose measured phonon we took from memory), and holes, edges of d or f bands and compounds of Pb, Bi or Po weren't tested."}, "caution": "Some of these results are doubtful; see the notes after them.", "structure": {"cell": {"a": 3.611, "b": 12.745, "c": 12.383}, "sites": [["Ba", "4c", 0, 0.0901, 0.25], ["La", "8f", 0, 0.3695, 0.0412], ["Ge", "4c", 0, 0.8145, 0.25], ["N", "4a", 0, 0, 0], ["N", "4c", 0, 0.4022, 0.25], ["N", "8f", 0, 0.2623, 0.6254]], "relaxed_in": "r²SCAN", "starting_structure": "a calculated one from the Alexandria database"}, "values": {"electron_frohlich_coupling": null, "electron_polaron_binding_meV": null, "electron_polaron_mass_m_e": null, "hole_frohlich_coupling": null, "hole_polaron_binding_meV": null, "hole_polaron_mass_m_e": null, "mean_longitudinal_polar_phonon_meV": null}, "ground_state": {"method": "r²SCAN", "program": "dft", "energy_above_hull_meV_per_atom": 51, "magnetic_order": "none"}, "notes_on_the_results": {"notes": ["A vibration at Γ is imaginary, at 51i cm⁻¹, so the crystal would distort. That vibration's kinetic energy is 43% N, 42% Ba and 13% La. The model can't be solved with that vibration. ε∞, which doesn't depend on the vibrations, is 7.17.", "The remaining notes are on the crystal's structure and ground state.", "At its size, the gap in r²SCAN is typically 20 to 40% too narrow, by our tests, and can be under half the real one."]}, "run_times": {"this_property": ["r²SCAN DFPT Γ-point phonons, permittivity and Born charges with their ground state (16 atoms, 80 k-points, further k-points of its own for the field's response): 2.0 min on 16 vCPUs (Intel Xeon).", "r²SCAN single point with band energies, 2 runs (16 atoms, 80 k-points): 15 s (bands at 91 k-points) and 17 s (bands at 56 k-points) on 16 vCPUs (Intel Xeon).", "Together these used 41 vCPU-minutes."]}}